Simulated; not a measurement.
{"formula": "NbFe4Pt5", "space_group": "P4/mmm", "property": "relaxed structure and formation energy", "method": {"name": "r²SCAN", "program": "our DFT code", "known_error": "On magnetic metals in our tests, it missed measured formation enthalpies by 0.08 eV per atom and volumes by 2% on average. Its competing phases and elements may have used any of our builds. Put on one zero, their energies agreed within 0.13 meV per atom in nine of ten, but about one magnetic run in fifty ended in another state."}, "notes": ["A learned potential took the relaxation's first steps, and DFT finished it. No distortion of lower symmetry was looked for, except any that an order of spins or orbitals brings, so the crystal may be unstable against one.", "The values with spin–orbit coupling rest on a further run, with no atom moved and the spins started along c. All the others leave it out. In our tests on six compounds, our DFT code and VASP differed by 0.01 eV per atom on average in the coupling's effect on the formation energy.", "The hull is built from a list of measured and predicted phases of these elements, in the same method. Most of those were relaxed by a learned potential and then loosely by DFT, which in a few left the potential's cell as it was.", "In our tests the cohesive energies of 22 transition metals missed by 0.4 eV per atom on average, and a compound carries its elements' errors in proportion.", "The states at the Fermi level are averaged over about 0.1 eV.", "A label such as Fe1 counts that element's sites, in the structure's order.", "The formation energy is relative to bcc Nb, ferromagnetic bcc Fe and fcc Pt.", "Our list of phases has no other structure of this formula, so none was compared.", "r²SCAN puts the magnetic metals Cr, Fe and Co too low in energy beside many of their compounds, so one that has been made can seem unstable, most of all where that element is among its competing phases. In our tests, the formation energies of CoSb, Co₂P, Zr₂Co, HfCo₂, FeGe, FeSi and Cr₃Si lay about 0.1 to 0.2 eV per atom above measured ones, but those of Pt's alloys with Cr or Fe (CrPt₃, FePt, FePt₃ and Fe₃Pt) lay about as far below.", "r²SCAN can give a metal moments that are too large, or that the real one lacks, and can choose the wrong order."], "caution": "Some of these results are doubtful; see the notes after them.", "values": {"formation_energy_eV_per_atom": -0.409, "energy_above_hull_meV_per_atom": 34, "cohesive_energy_eV_per_atom": 5.76, "band_gap_eV": 0.0, "states_at_fermi_level_per_eV_per_atom": 0.62, "unenhanced_sommerfeld_coefficient_mJ_per_K2_per_mol_of_atoms": 1.47, "density_g_per_cm3": 14.92, "volume_Å3_per_atom": 14.38, "magnetic_order": "antiferromagnetic", "kind_of_order_is_decided_in_this_method": false, "net_moment_μB_per_formula_unit": 0.0, "formation_energy_with_spin_orbit_eV_per_atom": -0.397, "band_gap_with_spin_orbit_eV": 0.0, "states_at_fermi_level_with_spin_orbit_per_eV_per_atom": 0.62, "dimensions_of_bonding": 3, "is_polar": false, "nearest_neighbours_Å": {"Fe–Pt": 2.68, "Nb–Nb": 2.76}, "neighbours": {"Nb": "4 Nb at 2.76 Å and 8 Pt at 2.82 Å [cuboctahedron]", "Fe1": "8 Pt (4 at 2.68 and 4 at 2.71 Å) and 4 Fe at 2.76 Å [cuboctahedron]", "Fe2": "8 Pt at 2.68 Å and 4 Fe at 2.76 Å [cuboctahedron]", "Pt1": "8 Fe at 2.68 Å and 4 Pt at 2.76 Å [cuboctahedron]", "Pt2": "4 Fe at 2.71 Å, 4 Pt at 2.76 Å and 4 Nb at 2.82 Å [cuboctahedron]", "Pt3": "8 Fe at 2.68 Å and 4 Pt at 2.76 Å [cuboctahedron]"}, "shortest_distances_of_other_pairs_Å": {"Nb–Fe": 3.92}, "lowest_mixture_of_other_formulas": [{"formula": "FePt", "space_group": "P4/mmm", "share_of_atoms": 0.5, "formation_energy_eV_per_atom": -0.341, "structure_is_from": "the Materials Project"}, {"formula": "NbPt2", "space_group": "Immm", "share_of_atoms": 0.3, "formation_energy_eV_per_atom": -0.77, "structure_is_from": "the Materials Project"}, {"formula": "Fe3Pt", "space_group": "Pm-3n", "share_of_atoms": 0.2, "formation_energy_eV_per_atom": -0.207, "structure_is_from": "Alexandria"}], "energy_above_that_mixture_meV_per_atom": 34}, "structure": {"cell": {"a": 2.758, "c": 18.899}, "sites": [["Nb", "1a", 0, 0, 0], ["Fe", "2g", 0, 0, 0.2076], ["Fe", "2g", 0, 0, 0.4026], ["Pt", "1d", 0.5, 0.5, 0.5], ["Pt", "2h", 0.5, 0.5, 0.1081], ["Pt", "2h", 0.5, 0.5, 0.305]], "relaxed_in": "r²SCAN", "before_relaxation": {"source": "a calculated one from the Alexandria database", "space_group": "P4/mmm", "cell": {"a": 2.775, "c": 18.942}, "sites": [["Nb", "1a", 0, 0, 0], ["Fe", "2g", 0, 0, 0.2075], ["Fe", "2g", 0, 0, 0.4024], ["Pt", "1d", 0.5, 0.5, 0.5], ["Pt", "2h", 0.5, 0.5, 0.1084], ["Pt", "2h", 0.5, 0.5, 0.3045]]}}, "notes_on_the_results": {"notes": ["The Fe₃Pt in the mixture lies 52 meV per atom below a measured form, which is in space group Pm-3m (COD 1523353).", "The magnetic order is undecided, since the lowest states are too close to rank with confidence."]}, "run_times": {"relaxation_and_ground_state": ["The learned potential PET-OMat, first guess at the structure, which DFT may not use (10 atoms): 11 s on 4 vCPUs (AMD EPYC).", "Our DFT code, r²SCAN single point, 10 runs (10 atoms): from 12 s (72 k-points, spin-polarised) to 32 s (392 k-points, spin-polarised, light settings) on 4 vCPUs (Intel Xeon), summing to 4.3 min.", "Our DFT code, r²SCAN single point, 21 runs (spin-polarised): from 9 s (20 atoms, 196 k-points, light settings) to 37 s (20 atoms, 200 k-points, light settings) on 16 vCPUs, summing to 6.3 min.", "Our DFT code, r²SCAN relaxation, 6 runs (spin-polarised): from 12 s (10 atoms, 256 k-points, 4 steps) to 65 s (20 atoms, 338 k-points, 5 steps) on 16 vCPUs, summing to 2.8 min.", "Our DFT code, r²SCAN single point, 3 runs (20 atoms, spin-polarised, light settings): from 32 s to 35 s (both of those: 200 k-points) on 16 vCPUs (AMD EPYC), summing to 1.7 min.", "Our DFT code, r²SCAN single point with band energies (20 atoms, 338 k-points, bands at 124 k-points, spin-polarised): 47 s on 16 vCPUs (AMD EPYC).", "Our DFT code, r²SCAN single point with density of states (20 atoms, 121 k-points, 968-point k-mesh for the density of states, spin-polarised): 33 s on 16 vCPUs (AMD EPYC).", "Our DFT code, r²SCAN+SOC single point with density of states (20 atoms, 121 k-points, 968-point k-mesh for the density of states): 7.5 min on 16 vCPUs (Intel Xeon).", "Together these used 5.5 vCPU-hours."]}}